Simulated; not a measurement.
{"formula": "SrLaMnO4", "space_group": "I4mm", "property": "plasma frequency and Fermi velocity", "method": {"name": "r²SCAN+U (U = 1.7 eV on Mn)", "program": "The DFT code and BoltzTraP2 26.3.1", "known_error": "In our tests on 28 metals, its plasma frequencies missed the measured ones by 13% in the median and were mostly too high, most of all in the magnets Fe and FeSn, at 1.7 and 2.6 times the measured."}, "notes": ["BoltzTraP2 interpolated the bands from 525 irreducible k-points. The sums over the Fermi surface are at 300 K, without spin–orbit coupling. The plasma frequency is Drude's, unscreened. All electrons are taken to have one mean free path λ, which isn't calculated. Correlations that make electrons heavier are left out.", "These figures depend on the U, and this method can leave a real Mott insulator metallic.", "These are the figures of the magnetic order that is given, and can change much with that order.", "The remaining notes are on the crystal's structure and ground state.", "r²SCAN+U can choose the wrong magnetic order, or give one to a crystal that really has none."], "caution": "The crystal's structure or ground state is in some doubt; see the notes after the results.", "structure": {"cell": {"a": 3.847, "c": 12.774}, "sites": [["Sr", "2a", 0, 0, 0], ["La", "2a", 0, 0, 0.2856], ["Mn", "2a", 0, 0, 0.639], ["O", "2a", 0, 0, 0.4682], ["O", "2a", 0, 0, 0.8093], ["O", "4b", 0, 0.5, 0.1469]], "relaxed_in": "r²SCAN+U (U = 1.7 eV on Mn)", "starting_structure": "a calculated one from the Alexandria database"}, "values": {"plasma_frequency_eV": 1.76, "rms_fermi_velocity_1e5_m_per_s": 3.31, "resistivity_times_mean_free_path_1e-16_ohm_m2": 69.1, "lowest_plasma_frequency_eV": 0.41, "highest_plasma_frequency_eV": 2.14, "resistivity_times_mean_free_path_along_best_axis_1e-16_ohm_m2": 48.2, "resistivity_times_mean_free_path_along_worst_axis_1e-16_ohm_m2": 509, "spin_polarisation_of_current_percent": 100}, "ground_state": {"method": "r²SCAN+U", "program": "dft", "energy_above_hull_meV_per_atom": 1, "magnetic_order": "ferromagnetic", "kind_of_order_is_decided_in_this_method": false}, "notes_on_the_results": {"notes": ["The plasma frequency is 2.14 eV in the ab plane and 0.41 along c, with a root mean square of 1.76.", "The resistivity times λ is 48.2 × 10⁻¹⁶ Ω m² in the ab plane and 509 along c, with a harmonic mean of 69.1.", "The mean plasma frequency is 1.76 eV for the majority spin and 0.00 eV for the minority spin, which add in squares. In these sums the two spins have 0.15 and 0.00 states per eV and atom. With one relaxation time, the current's spin polarisation is 100%, in favour of the majority spin.", "The remaining notes are on the crystal's structure and ground state.", "The magnetic order is undecided, since the lowest states are too close to rank with confidence.", "The Mn ions lie on a symmetry axis and, by a rough count from the net moment, may have their d level partly filled, and no run started from a Jahn–Teller distortion that alternates from ion to ion. So r²SCAN+U could have missed a gap that needs such a distortion, or an order of the orbitals or charges.", "The crystal comes out as a metal with its U, which suits insulators: a U favours moments, and an order of charges or orbitals that would open a gap can be missed."]}, "run_times": {"this_property": ["r²SCAN+U single point with band energies, 5 runs (7 atoms, 1,024 k-points, spin-polarised): from 17 s (bands at 87 k-points) to 27 s (bands at 525 k-points) on 16 vCPUs (AMD EPYC), summing to 1.8 min.", "BoltzTraP2, band interpolation and Boltzmann transport, 3 runs (7 atoms, 2 bands): from 3 s (87 irreducible k-points) to 4 s (525 irreducible k-points) on 4 vCPUs (Intel Xeon), summing to 10 s.", "Together these used 30 vCPU-minutes."]}}